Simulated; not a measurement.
{"material": "YZn₃ on c-BN(110)", "family": "contacts to nitride semiconductors", "design": {"semiconductor": "c-BN", "face": "(110)", "contact": "YZn3"}, "name": "YZn₃ on c-BN(110)", "semiconductor": "c-BN", "semiconductor_face": "(110)", "contact": "YZn3", "contact_structure": "relaxed from COD 2106397", "contact_space_group": "Pnma", "spin": "none, so any magnetic order is left out", "terminating_element": null, "segregated_element": null, "method": "Periodic cells of alternating semiconductor and contact, each with two interfaces and its own orientation of the contact, which takes the strain. The learned potential PET-MAD chose each cell's endings and arrangement. Our DFT code then relaxed all but the semiconductor's middle in r²SCAN (PAW, 480 eV). A barrier joins r²SCAN's Fermi level to the bulk's HSE06 band edges through the electrostatic potential in that middle, with spin–orbit coupling in the valence edge. It and the interface energy are means of the cell's two interfaces. The interface energy is against the bulk semiconductor and the strained contact, whose strain energy is the learned potential's, at the chemical potentials given, which are in the middle of any range that is left free, and against the pure element for any added atoms. That with no reservoir has each cell at the potentials that favour it least, of those that the two crystals allow. A relaxation has settled once its forces are under 0.12 eV/Å and the next step promises under 0.03 eV, or once they are under 0.35 eV/Å and two steps have gained under 0.03 eV.", "check_against_measurements": {"summary": "This method failed its comparison with measurements on such contacts. Against published electron barriers of 13 contacts on GaN and AlN, it was 1.16 eV off (root mean square), though studies of n-type and p-type layers differ by more than that among themselves. Within one study, the difference between two contacts was 1.00 eV off, which is worse than the 0.42 eV of predicting none. AlGaN₂, BN, most compounds and interface energies are unchecked. That comparison came before the search was made to favour stoichiometric faces, and a rerun of most of its cases was still worse than predicting none. The calculated gaps of GaN and AlN are 3.15 and 5.61 eV, against a measured 3.43 (Liu et al., MRS Proceedings) and 6.02 (Physical Review B 82, 075208, 2010). So these values are this method's, and aren't known to be a real contact's.", "properties": {}}, "notes": ["with one cell, the barrier is that of the arrangement found, and another search could give a different one", "every interface is clean and at 0 K; the search lets the outer 3 to 4 Å of each crystal mix, which for a reactive metal can take up most or all of the contact, as that may be only 11 Å thick", "the search is short and can miss the lowest arrangement, and the barriers have no image lowering or band bending", "the k-mesh is shifted to leave out the zone's centre, so states at a band's very edge aren't sampled; a negative barrier means that the Fermi level lies in the band, and its size is rough", "VASP supplied the band edges' small steps from the k-mesh to the true extrema, and the spin–orbit shift", "in choosing the cells, any more or less N than a stoichiometric face has was priced at whichever end of the semiconductor's range of chemical potentials favours it least"], "electron_barrier_eV": 2.6, "hole_barrier_eV": 3.19, "hse06_band_gap_eV": 5.78, "interface_energy_J_per_m2": 3.39, "interface_energy_with_no_reservoir_J_per_m2": 3.39, "values_are": "means over the cells", "cells_without_a_result": 0, "barrier_standard_error_eV": 0.27, "barrier_standard_error_is": "from the 0.27 eV by which such a contact's cells usually scatter", "chemical_potentials_against_the_elements_eV": {"B": -1.32, "N": -1.32, "Y": -0.83, "Zn": -0.28}, "cells": [{"contact_face": "(001)", "contact_strains_percent": [1.8, -5.7], "area_angstrom2": 27.7, "formula": "B45N45Y8Zn24", "electron_barrier_eV": 2.6, "hole_barrier_eV": 3.19, "interface_energy_J_per_m2": 3.39, "k_mesh": [6, 4, 1], "largest_force_eV_per_angstrom": 0.287, "relaxation_settled": true, "thickest_mixed_layer_angstrom": 0.0, "contact_atoms": 32, "contact_atoms_over_3.6_angstrom_from_the_semiconductors": 24, "structure_from_the_learned_potential": {"lattice_angstrom": [[2.555, 3.613, 0.0], [-5.11, 3.613, 0.0], [0.015, 1.814, 40.594]], "species": ["Y", "Zn", "Zn", "Zn", "Zn", "Zn", "Y", "Zn", "N", "N", "N", "B", "B", "B", "N", "N", "B", "N", "B", "B", "N", "N", "N", "B", "B", "B", "B", "N", "N", "B", "N", "B", "N", "B", "N", "N", "B", "B", "N", "N", "N", "B", "B", "B", "N", "N", "N", "B", "B", "B", "N", "N", "N", "B", "B", "B", "N", "N", "N", "B", "B", "B", "N", "N", "N", "B", "B", "B", "N", "N", "N", "B", "B", "B", "B", "B", "N", "B", "N", "N", "B", "B", "B", "N", "N", "N", "N", "B", "B", "N", "B", "N", "B", "B", "B", "N", "N", "N", "Zn", "Y", "Zn", "Zn", "Zn", "Zn", "Zn", "Y", "Y", "Zn", "Zn", "Zn", "Zn", "Zn", "Zn", "Y", "Y", "Zn", "Zn", "Zn", "Zn", "Zn", "Zn", "Y"], "cartesian_positions_angstrom": [[-2.745, 3.217, -14.919], [-2.978, 6.087, -14.684], [0.123, 3.896, -14.588], [0.016, 1.26, -13.878], [-1.378, 4.997, -12.788], [-1.572, 2.36, -12.444], [1.312, 3.055, -11.686], [-3.256, 3.861, -11.339], [0.008, 2.663, -9.596], [-2.569, 2.641, -9.581], [-2.565, 6.275, -9.548], [1.277, 1.817, -9.478], [-1.267, 1.974, -9.386], [-1.295, 5.584, -9.338], [-1.281, 0.88, -8.346], [-1.284, 4.48, -8.335], [0.01, 3.598, -8.315], [-3.833, 4.471, -8.297], [2.548, 3.604, -8.292], [-2.566, 3.606, -8.276], [-0.004, 2.697, -7.032], [-2.562, 6.319, -7.013], [-2.557, 2.7, -7.015], [1.278, 1.8, -7.001], [-1.282, 1.805, -6.996], [-1.284, 5.424, -6.978], [0.006, 3.6, -5.738], [-1.271, 4.502, -5.746], [1.276, 4.509, -5.748], [0.002, 0.001, -5.728], [-3.834, 4.515, -5.743], [-2.557, 3.613, -5.725], [0.0, 2.707, -4.472], [-1.276, 1.807, -4.454], [-2.552, 6.322, -4.473], [-2.553, 2.708, -4.47], [-1.274, 5.42, -4.455], [1.28, 1.808, -4.454], [-1.278, 4.517, -3.194], [-3.832, 4.517, -3.194], [-1.278, 0.903, -3.194], [-2.555, 3.613, -3.194], [-5.11, 3.613, -3.194], [0.0, 3.613, -3.194], [-2.555, 2.71, -1.916], [-2.555, 6.323, -1.916], [0.0, 2.71, -1.916], [-1.278, 5.42, -1.916], [1.278, 1.807, -1.916], [-1.278, 1.807, -1.916], [-1.278, 4.517, -0.639], [-3.832, 4.517, -0.639], [-1.278, 0.903, -0.639], [-2.555, 3.613, -0.639], [0.0, 0.0, -0.639], [0.0, 3.613, -0.639], [-2.555, 2.71, 0.639], [-2.555, 6.323, 0.639], [0.0, 2.71, 0.639], [-1.278, 5.42, 0.639], [-3.832, 5.42, 0.639], [-1.278, 1.807, 0.639], [-1.278, 4.517, 1.916], [-3.832, 4.517, 1.916], [-1.278, 0.903, 1.916], [-2.555, 3.613, 1.916], [-5.11, 3.613, 1.916], [0.0, 3.613, 1.916], [-2.555, 2.71, 3.194], [-2.555, 6.323, 3.194], [0.0, 2.71, 3.194], [-1.278, 5.42, 3.194], [1.278, 1.807, 3.194], [-1.278, 1.807, 3.194], [0.0, 3.612, 4.45], [-2.551, 3.605, 4.455], [-1.28, 4.509, 4.468], [0.004, -0.01, 4.466], [-1.274, 0.894, 4.474], [-3.829, 4.507, 4.479], [-1.276, 1.808, 5.709], [1.281, 1.803, 5.724], [-1.272, 5.405, 5.725], [-2.557, 2.697, 5.744], [0.006, 2.698, 5.741], [-2.55, 6.306, 5.758], [-1.277, 4.469, 7.018], [-0.009, 3.604, 7.01], [-2.559, 3.599, 7.028], [1.275, 4.471, 7.051], [-5.092, 3.597, 7.048], [-3.828, 4.496, 7.068], [-1.29, 1.96, 8.055], [1.295, 1.977, 8.11], [-1.265, 5.421, 8.21], [-2.553, 2.655, 8.279], [-0.014, 2.635, 8.308], [-2.534, 6.269, 8.318], [-0.697, 3.869, 10.057], [-3.791, 3.056, 10.408], [0.994, 2.363, 11.143], [-1.364, 1.383, 11.494], [-2.527, 4.879, 12.586], [0.141, 0.289, 13.298], [-2.96, 2.478, 13.393], [-0.172, 3.222, 13.616], [-2.698, 4.995, 15.562], [-0.422, 0.674, 15.752], [-2.413, 2.083, 15.84], [-0.106, 3.159, 16.601], [-3.976, 3.186, 17.633], [1.451, 2.06, 18.464], [-1.67, 4.265, 18.404], [-1.381, 1.353, 18.655], [-3.936, 3.16, 20.643], [-1.104, 3.867, 20.836], [0.886, 2.459, 20.898], [-1.422, 1.38, 21.666], [-2.662, 4.968, 22.696], [0.139, 0.28, 23.461], [-2.981, 2.484, 23.551], [-0.147, 3.192, 23.737]]}, "structure_relaxed_in_r2scan": {"lattice_angstrom": [[2.555, 3.613, 0.0], [-5.11, 3.613, 0.0], [0.029, 1.796, 40.342]], "species": ["Y", "Zn", "Zn", "Zn", "Zn", "Zn", "Y", "Zn", "N", "N", "N", "B", "B", "B", "N", "N", "B", "N", "B", "B", "N", "N", "N", "B", "B", "B", "B", "N", "N", "B", "N", "B", "N", "B", "N", "N", "B", "B", "N", "N", "N", "B", "B", "B", "N", "N", "N", "B", "B", "B", "N", "N", "N", "B", "B", "B", "N", "N", "N", "B", "B", "B", "N", "N", "N", "B", "B", "B", "N", "N", "N", "B", "B", "B", "B", "B", "N", "B", "N", "N", "B", "B", "B", "N", "N", "N", "N", "B", "B", "N", "B", "N", "B", "B", "B", "N", "N", "N", "Zn", "Y", "Zn", "Zn", "Zn", "Zn", "Zn", "Y", "Y", "Zn", "Zn", "Zn", "Zn", "Zn", "Zn", "Y", "Y", "Zn", "Zn", "Zn", "Zn", "Zn", "Zn", "Y"], "cartesian_positions_angstrom": [[-2.815, 3.252, -14.755], [-3.056, 6.125, -14.589], [0.051, 3.934, -14.452], [-0.081, 1.325, -13.765], [-1.458, 5.042, -12.694], [-1.639, 2.372, -12.216], [1.232, 3.09, -11.64], [-3.36, 3.907, -11.282], [0.019, 2.674, -9.572], [-2.576, 2.675, -9.566], [-2.56, 6.286, -9.54], [1.29, 1.798, -9.521], [-1.268, 1.971, -9.458], [-1.291, 5.588, -9.361], [-1.275, 0.902, -8.338], [-1.281, 4.499, -8.324], [0.017, 3.614, -8.35], [-3.832, 4.488, -8.288], [2.55, 3.616, -8.323], [-2.564, 3.62, -8.307], [0.003, 2.722, -7.024], [-2.56, 6.322, -7.013], [-2.548, 2.715, -7.011], [1.273, 1.807, -7.023], [-1.27, 1.819, -7.023], [-1.276, 5.434, -7.007], [0.0, 3.618, -5.75], [-1.28, 4.521, -5.751], [1.278, 4.52, -5.753], [-0.002, 0.0, -5.746], [-3.836, 4.517, -5.745], [-2.558, 3.617, -5.738], [-0.0, 2.711, -4.471], [-1.279, 1.809, -4.47], [-2.558, 6.324, -4.468], [-2.558, 2.71, -4.467], [-1.28, 5.421, -4.467], [1.276, 1.806, -4.469], [-1.278, 4.517, -3.194], [-3.832, 4.517, -3.194], [-1.278, 0.903, -3.194], [-2.555, 3.613, -3.194], [-5.11, 3.613, -3.194], [0.0, 3.613, -3.194], [-2.555, 2.71, -1.916], [-2.555, 6.323, -1.916], [0.0, 2.71, -1.916], [-1.278, 5.42, -1.916], [1.278, 1.807, -1.916], [-1.278, 1.807, -1.916], [-1.278, 4.517, -0.639], [-3.832, 4.517, -0.639], [-1.278, 0.903, -0.639], [-2.555, 3.613, -0.639], [0.0, 0.0, -0.639], [0.0, 3.613, -0.639], [-2.555, 2.71, 0.639], [-2.555, 6.323, 0.639], [0.0, 2.71, 0.639], [-1.278, 5.42, 0.639], [-3.832, 5.42, 0.639], [-1.278, 1.807, 0.639], [-1.278, 4.517, 1.916], [-3.832, 4.517, 1.916], [-1.278, 0.903, 1.916], [-2.555, 3.613, 1.916], [-5.11, 3.613, 1.916], [0.0, 3.613, 1.916], [-2.555, 2.71, 3.194], [-2.555, 6.323, 3.194], [0.0, 2.71, 3.194], [-1.278, 5.42, 3.194], [1.278, 1.807, 3.194], [-1.278, 1.807, 3.194], [-0.003, 3.616, 4.465], [-2.554, 3.608, 4.473], [-1.28, 4.516, 4.468], [0.005, -0.0, 4.475], [-1.277, 0.9, 4.47], [-3.828, 4.516, 4.476], [-1.274, 1.811, 5.729], [1.28, 1.814, 5.746], [-1.278, 5.417, 5.747], [-2.554, 2.703, 5.74], [0.003, 2.711, 5.738], [-2.553, 6.324, 5.746], [-1.275, 4.487, 7.015], [-0.004, 3.622, 7.029], [-2.561, 3.619, 7.045], [1.28, 4.501, 7.054], [-5.092, 3.61, 7.068], [-3.833, 4.518, 7.066], [-1.291, 1.98, 8.088], [1.289, 1.978, 8.179], [-1.263, 5.415, 8.244], [-2.56, 2.678, 8.263], [-0.019, 2.679, 8.289], [-2.534, 6.292, 8.297], [-0.79, 3.909, 10.008], [-3.867, 3.091, 10.367], [0.929, 2.374, 10.956], [-1.446, 1.43, 11.426], [-2.619, 4.935, 12.498], [0.066, 0.32, 13.184], [-3.04, 2.51, 13.323], [-0.243, 3.249, 13.495], [-2.784, 5.035, 15.438], [-0.504, 0.708, 15.615], [-2.494, 2.12, 15.75], [-0.152, 3.173, 16.501], [-4.047, 3.218, 17.52], [1.406, 2.073, 18.384], [-1.709, 4.28, 18.26], [-1.426, 1.369, 18.55], [-3.979, 3.175, 20.528], [-1.146, 3.878, 20.696], [0.849, 2.472, 20.822], [-1.489, 1.41, 21.56], [-2.7, 4.976, 22.579], [0.067, 0.309, 23.326], [-3.053, 2.51, 23.464], [-0.221, 3.223, 23.641]]}}], "run_times": ["structure search with the learned potential PET-MAD (122 atoms): 690 s on 16 vCPUs (AMD EPYC).", "r²SCAN relaxation in our DFT code (122 atoms): 268 s on 16 vCPUs (Intel Xeon).", "r²SCAN single point in our DFT code (122 atoms): 433 s on 16 vCPUs (Intel Xeon)."]}